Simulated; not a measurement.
{"formula": "Nb2V5Mo5", "space_group": "C2/m", "property": "magnetic moments under pressure", "method": {"name": "r²SCAN, from cells of slightly less and more volume with the shape and atoms relaxed, at 0 K", "program": "dft", "known_error": "In our tests of r²SCAN on three strongly magnetic metals, the net moment's fall with pressure was within 12% of the measured one in two of them, but three times too small in YFe₂, and in 29 crystals whose d ln m/d ln V was 1 or more, another meta-GGA found no magnetic order in half, and typically differed by a factor of two in the rest."}, "caution": "The crystal's structure or ground state is in some doubt; see the notes after the results.", "values": {"log_moment_slope_with_log_volume": 15.1, "hydrostatic_bulk_modulus_GPa": 211}, "structure": {"cell": {"a": 13.206, "b": 4.337, "c": 7.667, "beta": 124.93}, "sites": [["Nb", "4i", 0.3344, 0, 0.6705], ["V", "2a", 0, 0, 0], ["V", "4i", 0.0766, 0, 0.4178], ["V", "4i", 0.1682, 0, 0.8392], ["Mo", "2d", 0, 0.5, 0.5], ["Mo", "4i", 0.2501, 0, 0.2474], ["Mo", "4i", 0.4163, 0, 0.0862]], "relaxed_in": "r²SCAN", "starting_structure": "a calculated one from the Alexandria database"}, "ground_state": {"method": "r²SCAN", "program": "dft", "energy_above_hull_meV_per_atom": 41, "magnetic_order": "ferromagnetic", "kind_of_order_is_decided_in_this_method": false}, "notes_on_the_results": {"notes": ["With 2% less and more volume (steps of 0.02 in ln V), and the shape and atoms relaxed, in the same magnetic order, the pressure changes by +4.39 and −4.04 GPa, which is a bulk modulus of 211 GPa. Each 1% of volume changes a by 0.41%, b by 0.34% and c by 0.28%, and the angles too.", "The integral of the spin density's size, which is 0.15 μB per atom, changes by −31.11% when squeezed and by +29.30% when stretched, so d ln m/d ln V is 15.10. The net moment changes by −0.317 and +0.280 μB per formula unit.", "The remaining notes are on the crystal's structure and ground state.", "The magnetic order is undecided, since the lowest states are too close to rank with confidence. DFT often gives a metal weak moments that the real one lacks, so this one's may not be real."]}, "run_times": {"this_property": ["r²SCAN relaxation in a fixed cell, 11 runs (12 atoms, 540 k-points, spin-polarised): from 1.7 min (3 steps) to 3.3 min (5 steps) on 16 vCPUs (Intel Xeon), summing to 27 min."]}}